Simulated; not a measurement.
{"formula": "SmTiGe", "space_group": "I4/mmm", "property": "electric field gradients and quadrupole couplings", "method": {"name": "r²SCAN", "program": "our DFT code", "known_error": "In our tests on 74 crystals, none a known magnet or with a U, 83 quadrupole couplings lay typically 10% from the measured ones, but small ones can be far off, and in four salts with nearly degenerate d orbitals Fe's Mössbauer splittings were mostly 1.6 to 3 times too large."}, "notes": ["The gradients are for atoms at rest. Vzz is the tensor's principal value of largest size. A coupling is the size of eQVzz/h, for the isotope's tabulated quadrupole moment Q (Stone, IAEA, INDC(NDS)-0833, 2021).", "The gradients are those of the magnetic state, whose order, uneven filling of the orbitals or slight distortion can give a site a gradient or an asymmetry that the structure's symmetry forbids. Where it makes a site's atoms differ, the largest is given. An NQR line leaves out the hyperfine field of that order, which would split it.", "In our tests on five metals of lanthanides with 4f in the core, each relaxed in both codes, our DFT code's and VASP's gradients at atoms other than the lanthanide and Pt differed by up to a quarter, and small ones and their asymmetries by more.", "Any hyperfine field from the 4f moments of Sm is left out.", "The remaining notes are on the crystal's structure and ground state.", "Sm is calculated as trivalent, with its 4f electrons held in the core, so their moment and levels are left out. Its PAW file is pslibrary's, regenerated with an added f projector that was set by agreement with VASP.", "r²SCAN can give a metal moments that are too large, or that the real one lacks, and can choose the wrong order."], "caution": "Some of these results are doubtful; see the notes after them.", "structure": {"cell": {"a": 4.106, "c": 15.7}, "sites": [["Sm", "4e", 0, 0, 0.1742], ["Ti", "4c", 0, 0.5, 0], ["Ge", "4e", 0, 0, 0.3808]], "relaxed_in": "r²SCAN", "starting_structure": "a measured one from the Crystallography Open Database"}, "values": {"sites": {"Sm": {"Vzz_1e21_V_per_m2": null}, "Ti": {"Vzz_1e21_V_per_m2": 0.33, "asymmetry": 0.03, "Vzz_axis": "at right angles to c", "isotope": "49Ti", "quadrupole_coupling_size_MHz": 1.95, "highest_NQR_line_MHz": 0.418}, "Ge": {"Vzz_1e21_V_per_m2": 0.36, "asymmetry": 0.0, "isotope": "73Ge", "quadrupole_coupling_size_MHz": 1.69, "highest_NQR_line_MHz": 0.282}}}, "ground_state": {"method": "r²SCAN", "program": "our DFT code", "energy_above_hull_meV_per_atom": 0, "magnetic_order_without_4f_moments": "ferromagnetic"}, "notes_on_the_results": {"notes": ["In 10²¹ V/m², Vzz comes out as −0.72 (asymmetry 0.00) at Sm. That isn't given as a value, since the 4f electrons are frozen as a round shell, which leaves out their own gradient.", "Among the atoms of Ti, Vzz lies along 2 different directions.", "At Ge, a coarser mesh of k-points may change the gradient by up to a quarter, or by 0.04 × 10²¹ V/m² where it is small."]}, "run_times": {"this_property": ["Our DFT code, r²SCAN single point with electric field gradients, 2 runs (6 atoms, spin-polarised): 28 s (1,600 k-points) and 53 s (3,087 k-points) on 16 vCPUs (AMD EPYC)."]}}